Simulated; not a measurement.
{"formula": "CeTcPO", "space_group": "P4/nmm", "property": "band gap", "method": {"name": "HSE06, without phonons or spin–orbit coupling", "program": "dft", "known_error": "In our tests HSE06 left no gap in two magnets that are measured to have one of about 1 eV or more."}, "notes": ["The calculation keeps the crystal's symmetry, so it could miss a gap that needs orbitals or charges to order, or atoms to pair.", "Spin–orbit coupling, which is left out, can open a gap in a partly filled 4d or 5d shell.", "An atomic sphere holds only a third to three quarters of a 4d or 5d ion's spin.", "The remaining notes are on the crystal's structure and ground state.", "r²SCAN leaves the 4f electron of trivalent Ce at the Fermi level, which can make an insulator a metal. A partly filled 4f shell has several states in r²SCAN, and a calculation can end in one that is up to 0.1 eV per atom above the lowest.", "r²SCAN can give a metal moments that are too large, or that the real one lacks, and can choose the wrong order."], "structure": {"origin_choice": 2, "cell": {"a": 3.985, "c": 8.27}, "sites": [["Ce", "2c", 0.25, 0.25, 0.3523], ["Tc", "2a", 0.75, 0.25, 0], ["P", "2c", 0.25, 0.25, 0.847], ["O", "2b", 0.75, 0.25, 0.5]], "relaxed_in": "r²SCAN", "starting_structure": "a calculated one from the Alexandria database"}, "values": {"band_gap_eV": 0.0, "sizes_of_the_largest_moments_within_atomic_spheres_μB": {"Ce": 0.84, "Tc": 0.53}}, "ground_state": {"method": "r²SCAN", "program": "dft", "energy_above_hull_meV_per_atom": 0, "band_gap_eV": 0.0, "magnetic_order": "ferromagnetic"}, "notes_on_the_results": {"notes": ["Neither spin has a gap at the Fermi level in HSE06."]}, "run_times": {"this_property": ["HSE06 single point with band energies (8 atoms, 128 k-points, bands at 8 k-points, spin-polarised): 6.9 min on 16 vCPUs (Intel Xeon).", "PBEsol+U single point, 2 runs (8 atoms, 18 k-points, spin-polarised): 8 to 9 s each on 4 vCPUs (Intel Xeon).", "PBEsol+U search for the lowest filling of the orbitals (8 atoms, 18 k-points, spin-polarised, light settings): 6 s on 4 vCPUs (Intel Xeon).", "HSE06 single point with band energies, with its SCF unconverged, 2 runs (8 atoms, 128 k-points, bands at 8 k-points, spin-polarised): 43 to 55 s each on 16 vCPUs.", "Together these used 2.3 vCPU-hours."]}}